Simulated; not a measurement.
{"step": "CH3C(CH2)CH2* → CH3C(CH)CH2* + H*", "face": "RhAl(110)", "about": "Part of a network of reactions for the thermal atomic layer deposition of RhAl on itself. The slab was cut from the crystal at rev-vdW-DF2's lattice (a = 2.990 Å), and is 6.4 Å thick, with its lowest 50% of atoms held and Al and Rh outermost. In rev-vdW-DF2 it had the lowest surface energy of 8 endings of 5 low-index faces that aren't polar, each in its smallest cell, at chemical potentials midway between those of the film's equilibria with its two neighbouring solids. In rev-vdW-DF2's tests of this slab with Cl, CO and an adatom, a finer k-mesh than the energies' moved an energy of adsorption by up to 0.04 eV (2.3%), a wider cell (where the site was the same) by 0.009 eV (0.5%), and more held layers by 0.06 eV (3.7%), where the percentages are of those energies' mean size.", "method": "Plane-wave PAW DFT in our DFT code. rev-vdW-DF2 made the structures and vibrations, from starts that learned potentials proposed, and r²SCAN+rVV10, optB88-vdW and RPBE are single points on those structures. optB88-vdW is close kin to rev-vdW-DF2, so their agreement shows little, and RPBE has no dispersion, so it binds large fragments too weakly. A star marks what is adsorbed. Each fragment is alone in its cell on a clean face, where a film that grows is crowded and rough. Energies are electronic, with no zero-point energy unless they say so. The slab is Al32Rh32, with its lowest 32 atoms held, in a cell of 1.01 nm² by 25 Å, with a dipole correction. Its k-mesh is 2×2 shifted for structures and 3×3 for energies, which are extrapolated from a Gaussian smearing of 0.2 eV. Each energy had a search for lower electronic states. rev-vdW-DF2's also tested for a magnet, and the other methods have spin only where it found one. Wavenumbers are with the slab held still, so by the reduced mass the stretch of a bond to one of its atoms is too low, by up to about half where that atom is much the lighter. Reactants and products are each at their lowest found, and apart, from runs that aren't among those timed here. Atoms count as bonded within 1.22 times the sum of their covalent radii plus 0.1 Å, and hollows of different stacking aren't told apart.", "search": "The learned potential PET-MAD began 18 scans and 40 guesses with the bonds half made, and refined the lowest, which it also tried at 24 other places. Another learned potential climbed from 32 copies of the lowest tops. DFT tried 3 of the lowest paths, and a lower one may exist. Moves between sites and conformers are taken to be faster than the step. One calculator jumped between all these structures, which is the likely cause of any warning on its trajectory's energy.", "known_errors": ["Against 15 barriers of small molecules on Ru, Rh, Ir and NiAl, derived from measurements (three are those of functionals that match molecular beams, one of them RPBE), the mean absolute error was 0.41 eV (46% of the mean size) in rev-vdW-DF2, 0.50 (55%) in r²SCAN+rVV10, 0.35 (39%) in optB88-vdW and 0.16 (18%) in RPBE. On average rev-vdW-DF2 put the 7 from the gas 0.56 eV (77%) too low, the 5 splittings on the surface 0.29 eV (31%) too low and the 3 recombinations 0.28 eV (22%) too high. In rev-vdW-DF2, 29 differences between them of over 0.2 eV (0.87 on average) were 58% off, and 86% had the right sign. So rev-vdW-DF2 missed our pass mark (0.2 eV and 25%, with differences under 50% off and 85% right in sign). RPBE met it. Trends between faces are barely tested. No measured case had a halogen, a precursor or a large ligand, or was on Mo or a silicide.", "A random 162 steps were searched again on PET-MAD alone, about three times as hard and from another seed. In rev-vdW-DF2 its top was over 0.1 eV lower (about 14% of a typical barrier) in 24, and that much higher in 11. Only 10 of the lower ones were converged saddles that lead to the products, and those were at most 0.5 eV lower.", "As a test of the program alone, VASP made r²SCAN+rVV10 single points on the same structures for 1099 steps of smaller fragments without spin. Its barriers differed from our DFT code's by a mean 0.004 eV (0.6% of their mean size), and by at most 0.03."], "outcome": "The top is a saddle that was converged on DFT's forces, with a negative curvature along its mode. DFT relaxations from its two sides gave the structures before and after it. Those could stop at 0.05 eV/Å, so either may be a shelf and no true minimum.", "top_above_the_reactants_eV": {"rev-vdW-DF2": 0.85, "r²SCAN+rVV10": 0.78, "optB88-vdW": 0.93, "RPBE": 0.92, "range": "0.15 eV, 17% of their mean size (0.15 eV without RPBE)"}, "reaction_energy_eV": {"rev-vdW-DF2": 0.35, "r²SCAN+rVV10": 0.23, "optB88-vdW": 0.42, "RPBE": 0.41, "range": "0.19 eV, 54% of their mean size (0.19 eV without RPBE)", "signs": "agree"}, "rates": {"about": "By transition-state theory, at kT/h over the highest in free energy of the top and the two sides, with no tunnelling, diffusion or count of equivalent paths. Where two fragments meet, a constant is per site, and is to be multiplied by both coverages. The adsorbate's atoms vibrate harmonically on a rigid slab, with imaginary modes and those under 50 cm⁻¹ raised to that, which understates the entropy of what is loosely bound.", "°C": [200, 300, 400], "forward": {"rev-vdW-DF2_zero_point_change_to_the_top_eV": -0.17, "rev-vdW-DF2_prefactor_over_the_top_at_300_°C_per_s": "5.4e+12", "log10_rate_constant_per_s": {"rev-vdW-DF2": [5.4, 6.7, 7.7], "r²SCAN+rVV10": [6.1, 7.3, 8.2], "optB88-vdW": [4.5, 6.0, 7.1], "RPBE": [4.6, 6.1, 7.1], "range": [1.6, 1.3, 1.1], "range_without_RPBE": [1.6, 1.3, 1.1]}}, "backward": {"rev-vdW-DF2_zero_point_change_to_the_top_eV": 0.01, "rev-vdW-DF2_prefactor_over_the_top_at_300_°C_per_s": "8.7e+12", "log10_rate_constant_per_s": {"rev-vdW-DF2": [7.4, 8.4, 9.1], "r²SCAN+rVV10": [6.9, 8.0, 8.8], "optB88-vdW": [7.3, 8.3, 9.1], "RPBE": [7.3, 8.3, 9.1], "range": [0.5, 0.4, 0.3], "range_without_RPBE": [0.5, 0.4, 0.3]}}}, "in_rev-vdW-DF2": {"apart": {"CH3C(CH2)CH2*": "C to 1 Rh (×3)", "CH3C(CH)CH2*": "C to 1 Al and 1 Rh (×2); C to 1 Al", "H*": "H to 1 Al and 2 Rh"}, "along_the_path": {"before": {"eV_against_the_top_on_the_structures_mesh": -0.49, "parting_C1–H2_Å": 1.11, "bonded": "C to 1 Al (×2); C to 1 Rh"}, "top": {"eV_against_the_top_on_the_structures_mesh": 0.0, "parting_C1–H2_Å": 1.65, "bonded": "C to 1 Al and 1 Rh (×2); H to 1 Rh; C to 1 Al"}, "after": {"eV_against_the_top_on_the_structures_mesh": -0.26, "parting_C1–H2_Å": 2.44, "bonded": "C to 1 Al and 1 Rh (×2); H to 1 Al and 1 Rh; C to 1 Al"}}, "at_the_top": {"bonds_to_the_slab_Å": {"C1–Rh(s)": [2.13], "C1–Al(s)": [2.2], "H2–Rh(s)": [1.63], "C4–Al(s)": [2.44], "C5–Rh(s)": [2.3], "C5–Al(s)": [2.4]}, "own_bonds_Å": {"C1–C4": 1.39, "C4–C5": 1.47, "C4–C8": 1.51}, "bader_charge_e": -0.78, "bader_charges_e": {"C1": -0.48, "C4": -0.09, "C5": -0.32, "C8": 0.02}, "work_function_eV": {"clean": 5.05, "with_it": 4.25}, "d_band_centre_of_the_bonded_atoms_when_clean_eV": -1.61, "largest_move_of_a_slab_atom_Å": 0.17, "wavenumbers_cm-1": "782i 82 119 156 180 231 285 331 404 444 524 588 645 834 871 963 988 1022 1064 1136 1261 1342 1388 1402 1422 1443 1840 2780 2925 2979 2980 3020 3024", "structure_Å": "C1 0.00 0.00 1.64; H2 -0.29 1.62 1.58; H3 -0.93 -0.34 2.12; C4 1.16 -0.51 2.21; C5 2.51 -0.06 1.83; H6 2.60 1.04 1.99; H7 3.31 -0.50 2.43; C8 1.08 -1.58 3.27; H9 1.43 -1.19 4.24; H10 0.05 -1.96 3.40; H11 1.72 -2.43 3.00; Al(s) 0.66 -1.19 -0.08; Rh(s) -0.24 1.31 -0.02; Al(s) 2.39 1.36 -0.10; Rh(s) 3.27 -1.05 -0.11"}}, "run_times": ["a search for a fragment's poses with the learned potential PET-MAD (75 atoms): 292 s on 16 vCPUs (AMD EPYC).", "a search for a step's saddles with the learned potential PET-MAD (75 atoms): 608 s on 16 vCPUs (AMD EPYC).", "rev-vdW-DF2 search for a saddle and its ends in our DFT code, with the learned potential PET-MAD choosing the steps (75 atoms): 967 s on 16 vCPUs (Intel Xeon).", "rev-vdW-DF2 relaxation of a slab in our DFT code (64 atoms): 21 s on 16 vCPUs (AMD EPYC).", "rev-vdW-DF2 single point on a slab in our DFT code, with a search for lower electronic states, 3 runs (64 to 75 atoms): 12 to 229 s each on 16 vCPUs (AMD EPYC).", "r²SCAN+rVV10 single point on a slab in our DFT code, with a search for lower electronic states, 2 runs (64 to 75 atoms): 72 to 330 s each on 16 vCPUs (AMD EPYC, Intel Xeon).", "optB88-vdW single point on a slab in our DFT code, with a search for lower electronic states, 2 runs (64 to 75 atoms): 21 to 43 s each on 16 vCPUs (AMD EPYC).", "RPBE single point on a slab in our DFT code, with a search for lower electronic states, 2 runs (64 to 75 atoms): 18 to 33 s each on 16 vCPUs (AMD EPYC, Intel Xeon).", "searches for saddles and their ends with a learned potential, and not DFT (75 atoms): 17 s on one shared H100.", "rev-vdW-DF2 force constants of an adsorbate by finite differences in our DFT code, 2 runs (75 atoms): 272 to 330 s each on 16 vCPUs (AMD EPYC)."]}